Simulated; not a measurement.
{"formula": "HoAgSn", "space_group": "P6_3mc", "property": "Bader charges", "method": {"name": "r²SCAN, with Bader's analysis of the density", "program": "our DFT code", "known_error": "In our tests on ten compounds of lanthanides with 4f in the core, our DFT code's charge on the lanthanide was 0.03 to 0.08 e higher than VASP's, and no other element's differed by more."}, "notes": ["A Bader charge is not an oxidation state: in a salt it's usually smaller, and in an alloy it also counts how the atoms share the space.", "Our own script averages the atoms' charges, and gives any maximum of the density on a bond between two like atoms of a non-metal or metalloid to those atoms.", "Electrons between the atoms, as in an electride, count as an atom's unless the density has a maximum there.", "The values leave out spin–orbit coupling.", "The remaining notes are on the crystal's structure and ground state.", "Ho is calculated as trivalent, with its 4f electrons held in the core, so their moment and levels are left out. Its PAW file is pslibrary's, regenerated with an added f projector that was set by agreement with VASP.", "The ground state's values with spin–orbit coupling are our DFT code's without it, plus the changes that VASP finds in r²SCAN, since our DFT code can't add it with our PAW files that hold 4f electrons in the core."], "caution": "The crystal's structure or ground state is in some doubt; see the notes after the results.", "structure": {"cell": {"a": 4.684, "c": 7.384}, "sites": [["Ho", "2a", 0, 0, 0], ["Ag", "2b", "1/3", "2/3", 0.1812], ["Sn", "2b", "1/3", "2/3", 0.7793]], "relaxed_in": "r²SCAN", "starting_structure": "a calculated one from the Materials Project"}, "values": {"mean_charges_e": {"Ho": 1.56, "Ag": -0.78, "Sn": -0.78}, "mean_basin_volumes_Å3": {"Ho": 17.8, "Ag": 23.4, "Sn": 28.9}}, "ground_state": {"method": "r²SCAN", "program": "our DFT code", "energy_above_hull_meV_per_atom": 0, "magnetic_order_without_4f_moments": "none"}, "notes_on_the_results": {"notes": ["The remaining notes are on the crystal's structure and ground state.", "Learned potentials relaxed some other structures of this formula and put them higher, and DFT didn't calculate them, so one may still be lower."]}, "run_times": {"this_property": ["Our DFT code, r²SCAN single point with Bader charges (6 atoms, 847 k-points): 20 s on 4 vCPUs (AMD EPYC)."]}}